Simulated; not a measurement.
{"series": "Ir on Nb's site in different crystals", "what_changes": "the host, in order of its band gap", "about": "These values are gathered from the members' own records, and the series may have further members that aren't given here. A pair of members is compared in the methods that have both. The methods disagree on it if two put it in opposite orders, each by more than any stated margin, and it's otherwise too close to tell if one is within that margin. Signs are counted likewise. A percentage is null where the mean size is within the margin. Agreement between methods doesn't show that they're right.", "quantities": [{"quantity": "the donor level, at which it stops being positive, in eV below the conduction-band bottom", "methods_and_checks": ["Each member is one guest atom in a supercell at one k-point, corrected for the cell's size, and usually by a larger cell in r²SCAN, which in narrow gaps has four. With VASP its structures were searched for in PBEsol and relaxed in r²SCAN, with rVV10 where that is named. The hybrids HSE06 and DD-RSH-CAM, in our DFT code, start mainly from those and from each other's, and r²SCAN's levels are set against HSE06's band edges, so the three aren't independent. Spin–orbit coupling is left out. Where an element has several sites, members may be on different ones. A value that isn't settled is left out, and the members' own records have further doubts. On 104 measured levels r²SCAN was 14% of the gap off on average, which passed our mark. It missed on 3d metals on a site and in Ge. On 105 measured levels HSE06 was 13% of the gap off on average, which passed our mark. It missed on 3d metals on a site, on interstitials and in Ge. On 98 measured levels DD-RSH-CAM was 16% of the gap off on average, which passed our mark. It missed on 3d metals on a site, on interstitials, in Ge, on single acceptors, on interstitial hydrogen and on 3d metals. The tests of the method as it's run here weren't blind: the calculation, and our rules for which values count, were refined after results on those cases had been seen, though nothing was fitted to them. In earlier blind tests against measurement, all three passed our mark on hydrogen and missed it on single donors, and r²SCAN passed it on 3d metals and missed it on single acceptors. A level in the gap is never negative, so the tally of signs says nothing here."], "members": [{"member": "Nb2O5 (C2/c)", "note": "It has no larger supercell.", "r²SCAN": 2.13, "HSE06": 2.44, "DD-RSH-CAM": 2.78}, {"member": "LiNbO3 (R3c)", "r²SCAN": 2.56, "HSE06": 2.84, "DD-RSH-CAM": 3.38}], "agreement": {"margin": 0.05, "all methods": {"on_each_member's_sign": {"agree": 2, "disagree": 0}, "on_each_pair's_order": {"agree": 1, "disagree": 0}}, "HSE06 against r²SCAN": {"on_each_member's_sign": {"agree": 2, "disagree": 0}, "on_each_pair's_order": {"agree": 1, "disagree": 0}, "mean_difference": 0.295, "mean_absolute_difference_as_percent_of_the_mean_size": 12.6, "mean_absolute_difference_in_changes_between_members_as_percent_of_their_mean_size": 7.0}, "DD-RSH-CAM against r²SCAN": {"on_each_member's_sign": {"agree": 2, "disagree": 0}, "on_each_pair's_order": {"agree": 1, "disagree": 0}, "mean_difference": 0.735, "mean_absolute_difference_as_percent_of_the_mean_size": 31.3, "mean_absolute_difference_in_changes_between_members_as_percent_of_their_mean_size": 39.5}}}, {"quantity": "the acceptor level, at which it turns negative, in eV above the valence-band top", "methods_and_checks": ["Each member is one guest atom in a supercell at one k-point, corrected for the cell's size, and usually by a larger cell in r²SCAN, which in narrow gaps has four. With VASP its structures were searched for in PBEsol and relaxed in r²SCAN, with rVV10 where that is named. The hybrids HSE06 and DD-RSH-CAM, in our DFT code, start mainly from those and from each other's, and r²SCAN's levels are set against HSE06's band edges, so the three aren't independent. Spin–orbit coupling is left out. Where an element has several sites, members may be on different ones. A value that isn't settled is left out, and the members' own records have further doubts. On 104 measured levels r²SCAN was 14% of the gap off on average, which passed our mark. It missed on 3d metals on a site and in Ge. On 105 measured levels HSE06 was 13% of the gap off on average, which passed our mark. It missed on 3d metals on a site, on interstitials and in Ge. On 98 measured levels DD-RSH-CAM was 16% of the gap off on average, which passed our mark. It missed on 3d metals on a site, on interstitials, in Ge, on single acceptors, on interstitial hydrogen and on 3d metals. The tests of the method as it's run here weren't blind: the calculation, and our rules for which values count, were refined after results on those cases had been seen, though nothing was fitted to them. In earlier blind tests against measurement, all three passed our mark on hydrogen and missed it on single donors, and r²SCAN passed it on 3d metals and missed it on single acceptors. A level in the gap is never negative, so the tally of signs says nothing here."], "members": [{"member": "Nb2O5 (C2/c)", "note": "It has no larger supercell.", "r²SCAN": 2.36, "HSE06": 2.26, "DD-RSH-CAM": 2.78}, {"member": "LiNbO3 (R3c)", "r²SCAN": 2.77, "HSE06": 2.64, "DD-RSH-CAM": 3.22}], "agreement": {"margin": 0.05, "all methods": {"on_each_member's_sign": {"agree": 2, "disagree": 0}, "on_each_pair's_order": {"agree": 1, "disagree": 0}}, "HSE06 against r²SCAN": {"on_each_member's_sign": {"agree": 2, "disagree": 0}, "on_each_pair's_order": {"agree": 1, "disagree": 0}, "mean_difference": -0.115, "mean_absolute_difference_as_percent_of_the_mean_size": 4.5, "mean_absolute_difference_in_changes_between_members_as_percent_of_their_mean_size": 7.3}, "DD-RSH-CAM against r²SCAN": {"on_each_member's_sign": {"agree": 2, "disagree": 0}, "on_each_pair's_order": {"agree": 1, "disagree": 0}, "mean_difference": 0.435, "mean_absolute_difference_as_percent_of_the_mean_size": 17.0, "mean_absolute_difference_in_changes_between_members_as_percent_of_their_mean_size": 7.3}}}, {"quantity": "formation energy from the elements at 0 K, with the Fermi level in mid-gap, in eV", "methods_and_checks": ["The guest comes from its element at 0 K, and any atom that it replaces returns to its own, so no compound limits their chemical potentials. The Fermi level is in the middle of HSE06's gap, and each method has its own lowest charge there. The elements have r²SCAN's structures and magnetic orders in each method, but for weak moments and moves worth under 0.05 eV, and any change that r²SCAN found in a larger supercell is added in each. Unless it's noted otherwise, the r²SCAN and rev-vdW-DF2 values are VASP's, shifted by our DFT code's difference from it on single points in r²SCAN. The HSE06 value comes from the same code and supercells as its levels, with no dispersion forces. The rev-vdW-DF2 value comes from single points in VASP on r²SCAN's structures and spins, at each charge within 0.5 eV of the lowest in r²SCAN. HSE06's and rev-vdW-DF2's formation energies haven't been checked against measurements."], "members": [{"member": "Nb2O5 (C2/c)", "note": "HSE06's value rests on elemental Ir and Nb, and a hybrid is poorly suited to a metal with partly filled d bands. The shift of VASP's values is 0.41 eV upwards. It has no larger supercell.", "r²SCAN": 8.19, "HSE06": 8.23, "rev-vdW-DF2": 7.96}, {"member": "LiNbO3 (R3c)", "note": "HSE06's value rests on elemental Ir and Nb, and a hybrid is poorly suited to a metal with partly filled d bands. The shift of VASP's values is 0.39 eV upwards.", "r²SCAN": 8.35, "HSE06": 8.45, "rev-vdW-DF2": 8.1}], "agreement": {"margin": 0.1, "all methods": {"on_each_member's_sign": {"agree": 2, "disagree": 0}, "on_each_pair's_order": {"agree": 1, "disagree": 0}}, "HSE06 against r²SCAN": {"on_each_member's_sign": {"agree": 2, "disagree": 0}, "on_each_pair's_order": {"agree": 1, "disagree": 0}, "mean_difference": 0.07, "mean_absolute_difference_as_percent_of_the_mean_size": 0.8, "mean_absolute_difference_in_changes_between_members_as_percent_of_their_mean_size": 37.5}, "rev-vdW-DF2 against r²SCAN": {"on_each_member's_sign": {"agree": 2, "disagree": 0}, "on_each_pair's_order": {"agree": 1, "disagree": 0}, "mean_difference": -0.24, "mean_absolute_difference_as_percent_of_the_mean_size": 2.9, "mean_absolute_difference_in_changes_between_members_as_percent_of_their_mean_size": 12.5}}}]}